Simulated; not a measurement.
{"formula": "Mg2ZrSnO6", "space_group": "R3", "property": "Seebeck coefficient against doping and temperature", "of": {"carriers": "electrons"}, "method": {"name": "Boltzmann equation at a constant relaxation time, on r²SCAN's bands with spin–orbit coupling", "program": "The DFT code and BoltzTraP2 26.3.1", "known_error": "In our only tests with gaps over 1 eV in r²SCAN, on three oxides and TiCoSb, whose gaps reach 2.2 eV, it fell short of all 14 measured coefficients, typically by a third."}, "notes": ["BoltzTraP2 interpolated the bands from 200 k-points that symmetry leaves distinct, and misses further points near the edges by about 2 meV.", "Each mass is that of one parabolic band with as many electrons and the same conductivity or Seebeck coefficient.", "The values without an axis are for grains of all orientations side by side.", "While one sign of carrier conducts, the coefficient depends on how the relaxation time changes with energy, and not on its length. The second set of values has scattering in proportion to the density of states, which in doped crystals missed measurements by more, nearly always falling short, and sometimes had the wrong sign.", "Doping only moves the Fermi level in the static crystal's bands, which is crude at 10²¹ per cm³. Phonon drag and polarons are left out, and whether the crystal can be so doped or so heated isn't calculated.", "The remaining notes are on the crystal's structure and ground state.", "The gap in r²SCAN is typically 20 to 30% too narrow, by our tests."], "structure": {"cell": {"a": 5.262, "c": 14.176}, "sites": [["Mg", "3a", 0, 0, 0], ["Mg", "3a", 0, 0, 0.4961], ["Zr", "3a", 0, 0, 0.2098], ["Sn", "3a", 0, 0, 0.7063], ["O", "9b", 0.0338, 0.3601, 0.7713], ["O", "9b", 0.0349, 0.6695, 0.2725]], "relaxed_in": "r²SCAN", "starting_structure": "a calculated one from the Alexandria database"}, "values": {"net_doping_per_cm3": [1e+18, 1e+19, 1e+20, 1e+21], "seebeck_coefficient_microvolt_per_K": {"300 K": [-437, -252, -146, -72], "600 K": [-630, -435, -262, -125], "900 K": [-721, -523, -331, -160]}, "seebeck_coefficient_with_scattering_by_density_of_states_microvolt_per_K": {"300 K": [-351, -163, -6, -15], "600 K": [-478, -282, -102, -15], "900 K": [-568, -371, -180, -40]}, "seebeck_coefficient_by_axis_microvolt_per_K": {"a": {"300 K": [-435, -250, -141, -71], "600 K": [-625, -430, -258, -125], "900 K": [-718, -520, -329, -160]}, "c": {"300 K": [-442, -258, -158, -73], "600 K": [-642, -447, -272, -127], "900 K": [-727, -530, -337, -162]}}, "conductivity_over_relaxation_time_1e18_per_ohm_m_s": {"300 K": [0.05, 0.48, 3.8, 24], "600 K": [0.032, 0.32, 2.9, 21], "900 K": [0.023, 0.23, 2.2, 18]}, "conductivity_over_relaxation_time_by_axis_1e18_per_ohm_m_s": {"a": {"300 K": [0.055, 0.53, 4.1, 25], "600 K": [0.034, 0.34, 3.0, 22], "900 K": [0.024, 0.24, 2.3, 18]}, "c": {"300 K": [0.04, 0.39, 3.2, 23], "600 K": [0.028, 0.28, 2.6, 20], "900 K": [0.021, 0.21, 2.0, 17]}}, "fermi_level_above_the_conduction_band_bottom_eV": {"300 K": [-0.06, 0.01, 0.1, 0.22], "600 K": [-0.21, -0.09, 0.03, 0.2], "900 K": [-0.42, -0.24, -0.05, 0.15]}, "conductivity_mass_in_electron_masses": {"300 K": [0.57, 0.58, 0.74, 1.2], "600 K": [0.88, 0.89, 0.98, 1.3], "900 K": [1.2, 1.2, 1.3, 1.6]}, "seebeck_mass_in_electron_masses": {"300 K": [0.64, 0.69, 1.3, 2.5], "600 K": [1.4, 1.5, 1.7, 2.4], "900 K": [1.9, 1.9, 2.0, 2.2]}, "highest_power_factor_over_relaxation_time_1e10_W_per_m_K2_s": {"300 K": 13, "600 K": 34, "900 K": 46}, "doping_at_that_power_factor_per_cm3": {"300 K": 5e+20, "600 K": 8e+20, "900 K": 9e+20}, "seebeck_coefficient_at_that_power_factor_microvolt_per_K": {"300 K": -95, "600 K": -138, "900 K": -168}, "with_a_coefficient_of_at_least_100_microvolt_per_K": {"highest_power_factor_over_relaxation_time_1e10_W_per_m_K2_s": {"300 K": 13}, "doping_at_that_power_factor_per_cm3": {"300 K": 5e+20}, "seebeck_coefficient_at_that_power_factor_microvolt_per_K": {"300 K": -101}}, "gap_of_these_bands_eV": 4.79}, "ground_state": {"method": "r²SCAN", "program": "dft", "energy_above_hull_meV_per_atom": 35, "magnetic_order": "none"}, "notes_on_the_results": {"notes": ["The bands have a gap of 4.79 eV, against a gap of 4.80 eV without spin–orbit coupling.", "Within 0.3 eV of their bottom, the conduction bands have minima at Γ (one valley) and at the zone-boundary point k = (0, 0.5, 1) (3 valleys, 0.12 eV higher). Here k is in the reciprocal axes of the conventional cell. Valleys with a barrier of under 15 meV between them count as one.", "The highest power factor is sought among the dopings of 10¹⁷ to 10²¹ per cm³ that give the coefficient the carriers' own sign, and leave the Fermi level within 0.5 eV of the gap. At 300 K its coefficient is under 100 μV/K in size, so the carriers' own conduction of heat would leave a poor thermoelectric."]}, "run_times": {"this_property": ["r²SCAN+SOC single point with band energies, 3 runs (10 atoms, 98 k-points): from 9 s (bands at 8 k-points) to 23 s (bands at 172 k-points) on 16 vCPUs (Intel Xeon), summing to 49 s.", "BoltzTraP2, band interpolation and Boltzmann transport (10 atoms, 20 bands, 200 irreducible k-points): 15 s on 4 vCPUs (AMD EPYC).", "BoltzTraP2, band interpolation and search for valleys (10 atoms, 20 bands, 200 irreducible k-points): 6 s on 4 vCPUs (AMD EPYC).", "Together these used 14 vCPU-minutes."]}}